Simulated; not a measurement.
{"formula": "V2C", "space_group": "P-3m1", "property": "surface energy and work function", "of": {"face": "(0 0 0 1)", "termination": "V, with C at 1.15 Å beneath it as cut"}, "method": {"name": "r²SCAN on a slab", "program": "dft", "known_error": "In our r²SCAN tests, work functions were 0.2 eV too low on average and up to 0.7 (37 faces of 16 crystals), and five elements' mean surface energies within 21% of measurement; compounds' are untested."}, "notes": ["The surface stress is rough: in our test on one face of a metal, it went from 0.8 to 1.9 N/m with the mesh and the thickness.", "The cut breaks 41.9 V–V (2.77 Å) bonds per nm², for the two new faces together.", "The slab is bare and stoichiometric. A learned potential (PET-OMat) chose its cut and starting positions, from which r²SCAN relaxed it. A reconstruction may have been missed, and no other thickness was tried.", "The remaining notes are on the crystal's structure and ground state.", "A real form can lie above another if it is made at high pressure or temperature. DFT can also misrank two forms, as r²SCAN puts rutile above anatase, and hcp Co above bcc."], "caution": "The crystal's structure or ground state is in some doubt; see the notes after the results.", "structure": {"cell": {"a": 2.877, "c": 4.502}, "sites": [["V", "2d", "1/3", "2/3", 0.2543], ["C", "1a", 0, 0, 0]], "relaxed_in": "r²SCAN", "starting_structure": "a calculated one from the Materials Project", "slab": {"atoms": 9, "thickness_A": 13.5, "surface_cell": {"a": 2.88, "b": 2.88, "gamma": 120.0}}}, "values": {"surface_energy_J_per_m2": 2.96, "work_function_eV": 4.77, "tensile_surface_stress_averaged_over_directions_N_per_m": 0.2, "outer_atoms_move_out_from_slab_middle_A": {"V": -0.03}}, "ground_state": {"method": "r²SCAN", "program": "dft", "energy_above_hull_meV_per_atom": 12, "magnetic_order": "none"}, "notes_on_the_results": {"notes": ["The remaining notes are on the crystal's structure and ground state.", "The crystal lies 12 meV per atom above another structure of this formula, one built by analogy with a form of Nb₂C, in space group Pnma."]}, "run_times": {"this_property": ["The learned potential PET-OMat, first guess at the structure, which DFT may not use (3 atoms): 8 s on 4 vCPUs (AMD EPYC).", "The learned potential PET-OMat, screening and relaxations of candidate slabs, 3 runs (at most 112 atoms): from 26 s (1 face) to 80 s (12 faces) on 16 vCPUs, summing to 2.2 min.", "r²SCAN relaxation in a fixed cell (9 atoms, 169 k-points, cell with vacuum, 4 steps): 12 s on 4 vCPUs (AMD EPYC).", "r²SCAN relaxation in a fixed cell, 2 runs (cell with vacuum, 4 steps): 41 s (18 atoms, 104 k-points) and 2.3 min (21 atoms, 91 k-points) on 16 vCPUs (AMD EPYC).", "r²SCAN single point, 4 runs: from 4 s (3 atoms, 5,415 k-points) to 26 s (3 atoms, 6,270 k-points) on 4 vCPUs (AMD EPYC), summing to 56 s.", "r²SCAN single point, 2 runs (cell with vacuum): 27 s (18 atoms, 228 k-points) and 34 s (21 atoms, 209 k-points) on 16 vCPUs.", "Together these used 1.7 vCPU-hours.", "These runs were for 3 cuts of its faces together."]}}